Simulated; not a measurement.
{"formula": "LiEu2", "space_group": "I4/mmm", "property": "electric field gradients and quadrupole couplings", "method": {"name": "r²SCAN", "program": "dft", "known_error": "In our tests on 74 crystals, none a known magnet or with a U, 83 quadrupole couplings lay typically 10% from the measured ones, but small ones can be far off, and in four salts with nearly degenerate d orbitals Fe's Mössbauer splittings were mostly 1.6 to 3 times too large."}, "notes": ["The gradients are for atoms at rest. Vzz is the tensor's principal value of largest size. A coupling is the size of eQVzz/h, for the isotope's tabulated quadrupole moment Q (Stone, IAEA, INDC(NDS)-0833, 2021).", "Spin–orbit coupling is left out, which can move the gradients at and beside Eu. In our tests it moved some heavy elements' by next to nothing, and Bi's in Bi₂Se₃ by over half.", "We haven't compared a gradient at Eu with measurement, so the known error doesn't cover it.", "The gradients are those of the magnetic state, whose order, uneven filling of the orbitals or slight distortion can give a site a gradient or an asymmetry that the structure's symmetry forbids. Where it makes a site's atoms differ, the largest is given. An NQR line leaves out the hyperfine field of that order, which would split it.", "The remaining notes are on the crystal's structure and ground state.", "r²SCAN puts Eu's filled 4f levels too high, which narrows the gap of a compound of divalent Eu or closes it, and its volume can be 5% too small.", "r²SCAN can choose the wrong magnetic order in a metal."], "caution": "Some of these results are doubtful; see the notes after them.", "values": {"sites": {"Li": {"Vzz_1e21_V_per_m2": 0.02}, "Eu": {"Vzz_1e21_V_per_m2": 2.3, "asymmetry": 0.0, "isotope": "151Eu", "quadrupole_coupling_size_MHz": 50.3, "highest_NQR_line_MHz": 15.1}}}, "structure": {"cell": {"a": 4.026, "c": 13.273}, "sites": [["Li", "2a", 0, 0, 0], ["Eu", "4e", 0, 0, 0.3428]], "relaxed_in": "r²SCAN", "starting_structure": "a calculated one from the Alexandria database"}, "ground_state": {"method": "r²SCAN", "program": "dft", "energy_above_hull_meV_per_atom": 9, "magnetic_order": "antiferromagnetic"}, "notes_on_the_results": {"notes": ["At Eu, a coarser mesh of k-points may change the gradient by up to a quarter, or by 0.04 × 10²¹ V/m² where it is small.", "At Li the asymmetry comes out as 0.00, with Vzz along c, and 7Li's coupling and highest NQR line as 0.021 and 0.01 MHz. Only Vzz is given as a value, and it shows only that the gradient is near zero, since in a metal so small a one may be mostly the k-mesh's noise."]}, "run_times": {"this_property": ["r²SCAN single point with electric field gradients, 2 runs (6 atoms, spin-polarised): 30 s (1,800 k-points) and 31 s (864 k-points) on 16 vCPUs (Intel Xeon)."]}}